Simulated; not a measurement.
{"formula": "Cs2LiAl3F12", "space_group": "R-3m", "property": "shifts of the vibrations at Γ with pressure", "method": {"name": "harmonic modes at Γ, from force constants by perturbation theory in r²SCAN, in cells with 2% less and more volume, with the shape and atoms relaxed", "program": "The DFT code, with our own scripts for the modes and their slopes", "known_error": "In our tests on 14 insulators without moments, half of 62 measured slopes, all under 10 cm⁻¹ per GPa, were met within 0.4, and nine in ten within 1.1."}, "notes": ["A Grüneisen parameter is −d ln ν/d ln V, and a slope is that times the frequency over the bulk modulus, both at zero pressure and 0 K.", "In our tests, two codes' Grüneisen parameters differed by up to 0.15 for lines above 170 cm⁻¹, and mostly by up to 0.4 for those from 90 to 150, and none under 90 was compared. For a line near 90 cm⁻¹ that pressure softens fast, they were −5.9 and −4.4.", "Polar modes are taken at their transverse frequencies.", "The remaining notes are on the crystal's structure and ground state.", "The gap of a halide in r²SCAN is typically 25 to 35% too narrow, by our tests."], "values": {"highest_mode_slope_cm-1_per_GPa": 7.4, "highest_mode_gruneisen_parameter": 0.59, "least_gruneisen_parameter_of_modes_from_50_cm-1": -0.07, "modes": [{"frequency_cm-1": 58, "symmetry": "Eg", "allowed_in": "Raman", "gruneisen_parameter": 2.8, "slope_cm-1_per_GPa": 2.8, "kinetic_energy_and_motion": "Cs 98%"}, {"frequency_cm-1": 59, "symmetry": "Eu", "allowed_in": "infrared", "gruneisen_parameter": 4.0, "slope_cm-1_per_GPa": 4.2, "kinetic_energy_and_motion": "Cs 54%, F 35%"}, {"frequency_cm-1": 63, "symmetry": "A1g", "allowed_in": "Raman", "gruneisen_parameter": 2.4, "slope_cm-1_per_GPa": 2.7, "kinetic_energy_and_motion": "Cs 97%"}, {"frequency_cm-1": 79, "symmetry": "A2u", "allowed_in": "infrared", "gruneisen_parameter": 2.8, "slope_cm-1_per_GPa": 3.9, "kinetic_energy_and_motion": "Cs 54%, F 35%"}, {"frequency_cm-1": 105, "symmetry": "Eg", "allowed_in": "Raman", "gruneisen_parameter": 0.7, "slope_cm-1_per_GPa": 1.2, "kinetic_energy_and_motion": "F 99%"}, {"frequency_cm-1": 134, "symmetry": "A1u", "allowed_in": "neither Raman nor infrared", "gruneisen_parameter": 1.0, "slope_cm-1_per_GPa": 2.5, "kinetic_energy_and_motion": "F 85%, Al 15%"}, {"frequency_cm-1": 160, "symmetry": "A1g", "allowed_in": "Raman", "gruneisen_parameter": 1.5, "slope_cm-1_per_GPa": 4.2, "kinetic_energy_and_motion": "F 97%"}, {"frequency_cm-1": 188, "symmetry": "Eu", "allowed_in": "infrared", "gruneisen_parameter": 0.64, "slope_cm-1_per_GPa": 2.1, "kinetic_energy_and_motion": "F 81%, Al 19%"}, {"frequency_cm-1": 194, "symmetry": "Eu", "allowed_in": "infrared", "gruneisen_parameter": 0.53, "slope_cm-1_per_GPa": 1.8, "kinetic_energy_and_motion": "F 89%"}, {"frequency_cm-1": 202, "symmetry": "A2g", "allowed_in": "neither Raman nor infrared", "gruneisen_parameter": -0.07, "slope_cm-1_per_GPa": -0.2, "kinetic_energy_and_motion": "F 100%"}, {"frequency_cm-1": 219, "symmetry": "Eg", "allowed_in": "Raman", "gruneisen_parameter": 0.48, "slope_cm-1_per_GPa": 1.9, "kinetic_energy_and_motion": "F 100%"}, {"frequency_cm-1": 231, "symmetry": "Eg", "allowed_in": "Raman", "gruneisen_parameter": 0.85, "slope_cm-1_per_GPa": 3.5, "kinetic_energy_and_motion": "F 100%"}, {"frequency_cm-1": 239, "symmetry": "A2u", "allowed_in": "infrared", "gruneisen_parameter": 1.83, "slope_cm-1_per_GPa": 7.8, "kinetic_energy_and_motion": "F 92%"}, {"frequency_cm-1": 249, "symmetry": "Eu", "allowed_in": "infrared", "gruneisen_parameter": 1.22, "slope_cm-1_per_GPa": 5.4, "kinetic_energy_and_motion": "F 82%, Al 15%"}, {"frequency_cm-1": 287, "symmetry": "Eu", "allowed_in": "infrared", "gruneisen_parameter": 2.14, "slope_cm-1_per_GPa": 10.9, "kinetic_energy_and_motion": "Li 65%, F 24%"}, {"frequency_cm-1": 288, "symmetry": "A2u", "allowed_in": "infrared", "gruneisen_parameter": 2.51, "slope_cm-1_per_GPa": 12.9, "kinetic_energy_and_motion": "Li 67%, F 26%"}, {"frequency_cm-1": 314, "symmetry": "A1u", "allowed_in": "neither Raman nor infrared", "gruneisen_parameter": 0.36, "slope_cm-1_per_GPa": 2.0, "kinetic_energy_and_motion": "Al 67%, F 33%"}, {"frequency_cm-1": 321, "symmetry": "Eu", "allowed_in": "infrared", "gruneisen_parameter": 0.35, "slope_cm-1_per_GPa": 2.0, "kinetic_energy_and_motion": "F 60%, Al 40%"}, {"frequency_cm-1": 338, "symmetry": "A2u", "allowed_in": "infrared", "gruneisen_parameter": 1.26, "slope_cm-1_per_GPa": 7.6, "kinetic_energy_and_motion": "F 88%"}, {"frequency_cm-1": 353, "symmetry": "A1g", "allowed_in": "Raman", "gruneisen_parameter": 0.45, "slope_cm-1_per_GPa": 2.9, "kinetic_energy_and_motion": "F 100%"}, {"frequency_cm-1": 359, "symmetry": "Eu", "allowed_in": "infrared", "gruneisen_parameter": 1.59, "slope_cm-1_per_GPa": 10.2, "kinetic_energy_and_motion": "F 57%, Li 26%, Al 17%"}, {"frequency_cm-1": 361, "symmetry": "Eg", "allowed_in": "Raman", "gruneisen_parameter": 0.53, "slope_cm-1_per_GPa": 3.4, "kinetic_energy_and_motion": "F 100%"}, {"frequency_cm-1": 392, "symmetry": "A1g", "allowed_in": "Raman", "gruneisen_parameter": 0.65, "slope_cm-1_per_GPa": 4.5, "kinetic_energy_and_motion": "F 100%"}, {"frequency_cm-1": 437, "symmetry": "A2u", "allowed_in": "infrared", "gruneisen_parameter": 0.81, "slope_cm-1_per_GPa": 6.3, "kinetic_energy_and_motion": "F 77%"}, {"frequency_cm-1": 439, "symmetry": "Eg", "allowed_in": "Raman", "gruneisen_parameter": 1.07, "slope_cm-1_per_GPa": 8.4, "kinetic_energy_and_motion": "F 100%; stretches Al–F"}, {"frequency_cm-1": 441, "symmetry": "A2g", "allowed_in": "neither Raman nor infrared", "gruneisen_parameter": 1.36, "slope_cm-1_per_GPa": 10.7, "kinetic_energy_and_motion": "F 100%; stretches Al–F"}, {"frequency_cm-1": 546, "symmetry": "A1g", "allowed_in": "Raman", "gruneisen_parameter": 0.84, "slope_cm-1_per_GPa": 8.1, "kinetic_energy_and_motion": "F 100%; stretches Al–F"}, {"frequency_cm-1": 551, "symmetry": "Eu", "allowed_in": "infrared", "gruneisen_parameter": 0.95, "slope_cm-1_per_GPa": 9.3, "kinetic_energy_and_motion": "Al 67%, F 33%; stretches Al–F"}, {"frequency_cm-1": 565, "symmetry": "A2u", "allowed_in": "infrared", "gruneisen_parameter": 0.54, "slope_cm-1_per_GPa": 5.5, "kinetic_energy_and_motion": "Al 92%; stretches Al–F"}, {"frequency_cm-1": 578, "symmetry": "Eu", "allowed_in": "infrared", "gruneisen_parameter": 0.95, "slope_cm-1_per_GPa": 9.7, "kinetic_energy_and_motion": "F 58%, Al 42%; stretches Al–F"}, {"frequency_cm-1": 594, "symmetry": "A1u", "allowed_in": "neither Raman nor infrared", "gruneisen_parameter": 1.29, "slope_cm-1_per_GPa": 13.7, "kinetic_energy_and_motion": "F 82%, Al 18%; stretches Al–F"}, {"frequency_cm-1": 616, "symmetry": "Eg", "allowed_in": "Raman", "gruneisen_parameter": 0.75, "slope_cm-1_per_GPa": 8.2, "kinetic_energy_and_motion": "F 100%; stretches Al–F"}, {"frequency_cm-1": 699, "symmetry": "A2u", "allowed_in": "infrared", "gruneisen_parameter": 0.5, "slope_cm-1_per_GPa": 6.2, "kinetic_energy_and_motion": "Al 63%, F 36%; stretches Al–F"}, {"frequency_cm-1": 702, "symmetry": "Eu", "allowed_in": "infrared", "gruneisen_parameter": 0.59, "slope_cm-1_per_GPa": 7.4, "kinetic_energy_and_motion": "Al 57%, F 42%; stretches Al–F"}], "bulk_modulus_GPa": 56, "percent_change_of_axes_for_1_percent_of_volume": {"a": 0.24, "c": 0.52}}, "structure": {"cell": {"a": 6.974, "c": 17.488}, "sites": [["Cs", "6c", 0, 0, 0.373], ["Li", "3a", 0, 0, 0], ["Al", "9d", 0.5, 0, 0.5], ["F", "18h", 0.1255, 0.8745, 0.1821], ["F", "18h", 0.1385, 0.8615, 0.9317]], "relaxed_in": "r²SCAN", "starting_structure": "a measured one from the Crystallography Open Database"}, "ground_state": {"method": "r²SCAN", "program": "dft", "energy_above_hull_meV_per_atom": 0, "magnetic_order": "none"}, "notes_on_the_results": {"notes": ["A separate calculation of its harmonic spectrum, by frozen waves, found no imaginary mode at its own wavevectors."]}, "run_times": {"this_property": ["r²SCAN relaxation in a fixed cell, 5 runs (18 atoms, 196 k-points): from 10 s (2 steps) to 15 s (4 steps) on 16 vCPUs (AMD EPYC), summing to 61 s.", "r²SCAN DFPT Γ-point phonons with their ground state, 3 runs (18 atoms, 50 k-points): 28 to 40 s each on 16 vCPUs (Intel Xeon), summing to 1.8 min.", "Together these used 45 vCPU-minutes."]}}